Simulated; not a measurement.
{"formula": "LaAgAl6", "space_group": "P4/mmm", "property": "electric field gradients and quadrupole couplings", "method": {"name": "r²SCAN", "program": "dft", "known_error": "In our tests on 74 crystals, 83 quadrupole couplings of various elements lay typically 10% from the measured ones, and within 25% four times in five, though small ones can be far off."}, "notes": ["The gradients are for atoms at rest. Vzz is the tensor's principal value of largest size. A coupling is the size of eQVzz/h, for the isotope's tabulated quadrupole moment Q (Stone, IAEA, INDC(NDS)-0833, 2021). A site's number counts its element's sites in the structure's order."], "caution": "Some of these results are doubtful; see the notes after them.", "values": {"sites": {"La": {"Vzz_1e21_V_per_m2": 4.72, "asymmetry": 0.0, "isotope": "139La", "quadrupole_coupling_size_MHz": 23.5, "highest_NQR_line_MHz": 5.04}, "Ag": {"Vzz_1e21_V_per_m2": 4.65, "asymmetry": 0.0}, "Al1": {"Vzz_1e21_V_per_m2": -0.82, "asymmetry": 0.0, "Vzz_axis": "along c (towards a neighbouring Al)", "isotope": "27Al", "quadrupole_coupling_size_MHz": 2.89, "highest_NQR_line_MHz": 0.868}, "Al2": {"Vzz_1e21_V_per_m2": -1.28, "asymmetry": 0.74, "Vzz_axis": "along c (towards a neighbouring Al)", "isotope": "27Al", "quadrupole_coupling_size_MHz": 4.55, "highest_NQR_line_MHz": 1.26}}}, "structure": {"cell": {"a": 4.469, "c": 8.15}, "sites": [["La", "1a", 0, 0, 0], ["Ag", "1b", 0, 0, 0.5], ["Al", "2h", 0.5, 0.5, 0.1538], ["Al", "4i", 0, 0.5, 0.3283]], "relaxed_in": "r²SCAN", "starting_structure": "a calculated one from the Alexandria database"}, "ground_state": {"method": "r²SCAN", "program": "dft", "energy_above_hull_meV_per_atom": 31, "magnetic_order": "none"}, "notes_on_the_results": {"notes": ["By Löwdin's projections, Al1's p orbital along the axis of Vzz holds 0.80 electrons, and the two across it 0.79 each on average; Al2's p orbital along the axis of Vzz holds 0.77 electrons, and the two across it 0.71 each on average. These counts move charge from anions to cations, so they compare only between sites with like neighbours, and to about 0.03 electron. In our tests an imbalance of under 0.2 electron followed the gradient poorly.", "At La and Ag, a coarser mesh of k-points may change the gradient by up to a quarter, or by 0.04 × 10²¹ V/m² where it is small."]}, "run_times": {"this_property": ["r²SCAN single point with electric field gradients (8 atoms, 2,268 k-points): 9 s on 16 vCPUs (AMD EPYC).", "r²SCAN single point with electric field gradients (8 atoms, 1,152 k-points): 15 s on 4 vCPUs (AMD EPYC).", "r²SCAN single point (8 atoms, 512 k-points): 12 s on 4 vCPUs (AMD EPYC).", "Together these used 4.2 vCPU-minutes."]}}